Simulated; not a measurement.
{"formula": "LiAcTh2N4", "space_group": "Cmcm", "property": "orbital make-up of the electronic states", "method": {"name": "r²SCAN, with Löwdin's projections of the states", "program": "our DFT code", "known_error": "In our tests on 61 crystals, our DFT code and VASP agreed within 0.05 eV on a centre and 1 point on a share nine times in ten, but another choice of orbitals often changes a share by 10 to 60% of itself, and typically moves a centre by 0.1 eV, or by 0.3 for an early metal's d and 0.7 for a metal's p."}, "notes": ["Our DFT code projects the states on free atoms' orbitals, made orthogonal by Löwdin's method, and our own script averages over energy, so counts and shares are approximate.", "A shell's centre is the mean energy of the middle 80% of its filled states, over all its element's atoms, and its marks are the means around their 10% and 90% points. Its count includes its share of the bonds, so a formally empty shell has one too.", "What a shell has below the lowest energy that is counted, as in the 2s bands of N, O and F, is left out, so its count can be short.", "Energies are from the valence-band top, and states are counted down to −12 eV. A shell may have gaps between its marks, so its centre is a mean and needn't be a level. Weight in a distant band can pull a mark far out, and the centre too.", "The shares of the highest filled and the lowest empty state are means over any states that are degenerate with them. Those within 0.3 eV can differ, since a flatter band nearby can outweigh that state.", "In reality the 5f states of Th are much changed by spin–orbit coupling and by correlation, which are left out, so their figures are only a rough guide.", "The rest of the states lies in shells that aren't named, such as most elements' outer s, or in no orbital, as between the atoms. Most metals' empty p shells aren't projected on, so their neighbours' counts and shares take in part of that weight.", "The d shells of Ac and Th are wide enough to take in part of the neighbours' states, so their weight in the filled states can be too high.", "The f shell of Ac is empty in the free atom, so its count is mixed in from other states, and its weight in the filled states depends much on the projection.", "The f shell of Th is empty in the free atom, so its count is mixed in from other states, and its weight in the filled states depends much on the projection.", "These states are calculated without spin–orbit coupling, which would split Th 5f and Th 6d.", "The remaining notes are on the crystal's structure and ground state.", "With spin–orbit coupling a gap in r²SCAN is usually too narrow, so it needn't be nearer the real one than the gap without."], "values": {"filled_shells": {"Ac 6d": {"electrons_per_atom": 1.4, "centre_eV": -1.99, "lower_mark_eV": -6.4, "upper_mark_eV": -0.9}, "Ac 5f": {"electrons_per_atom": 0.4, "centre_eV": -2.03, "lower_mark_eV": -8.5, "upper_mark_eV": -0.6}, "Th 6d": {"electrons_per_atom": 1.8, "centre_eV": -2.29, "lower_mark_eV": -5.9, "upper_mark_eV": -1.1}, "Th 5f": {"electrons_per_atom": 0.7, "centre_eV": -1.38, "lower_mark_eV": -5.3, "upper_mark_eV": -0.5}, "N 2p": {"electrons_per_atom": 4.0, "centre_eV": -1.67, "lower_mark_eV": -2.9, "upper_mark_eV": -0.6}}, "shares_within_0.3_eV_of_the_valence_band_top_percent": {"N 2p": 77, "Th 5f": 6, "Th 6d": 3, "Ac 6d": 2, "Ac 5f": 1, "the rest": 11}, "shares_within_0.3_eV_of_the_conduction_band_bottom_percent": {"Th 6d": 51, "Ac 6d": 30, "N 2p": 9, "Th 5f": 5, "Ac 5f": 3, "the rest": 2}, "shares_of_the_highest_filled_state_percent": {"N 2p": 82, "Th 5f": 2, "Ac 5f": 2, "the rest": 13}, "shares_of_the_lowest_empty_state_percent": {"Th 6d": 52, "Ac 6d": 32, "N 2p": 10, "Th 5f": 3, "Ac 5f": 2, "the rest": 2}}, "structure": {"cell": {"a": 3.69, "b": 11.975, "c": 11.966}, "sites": [["Li", "4c", 0, 0.1666, 0.25], ["Ac", "4c", 0, 0.8982, 0.25], ["Th", "8f", 0, 0.3673, 0.5599], ["N", "4a", 0, 0, 0], ["N", "4c", 0, 0.5548, 0.25], ["N", "8f", 0, 0.2594, 0.1117]], "relaxed_in": "r²SCAN", "starting_structure": "a calculated one from the Alexandria database"}, "ground_state": {"method": "r²SCAN", "program": "our DFT code", "energy_above_hull_meV_per_atom": 0, "magnetic_order": "none"}, "notes_on_the_results": {"notes": ["r²SCAN puts the empty f levels of Ac and Th too low, so their share of the lowest empty states can be too high.", "The remaining notes are on the crystal's structure and ground state.", "At its size, the gap in r²SCAN is typically 20 to 40% too narrow, by our tests, and can be under half the real one."]}, "run_times": {"this_property": ["Our DFT code, r²SCAN single point with density of states (16 atoms, 192 k-points, 1,280-point k-mesh for the density of states): 71 s on 16 vCPUs (Intel Xeon)."]}}